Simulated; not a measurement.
{"formula": "Tl2ZnCl4", "space_group": "P2_1/m", "property": "Bader charges", "method": {"name": "r²SCAN+rVV10, with Bader's analysis of the density", "program": "our DFT code", "known_error": "In our tests on over 100 crystals, our DFT code's and VASP's mean charges of an element differed by 0.01 e in the median, and by about 0.3 e at most, in perchlorates, where our DFT code's match a calculation with all the electrons."}, "notes": ["A Bader charge is not an oxidation state: in a salt it's usually smaller, and in an alloy it also counts how the atoms share the space.", "Our own script averages the atoms' charges, and gives any maximum of the density on a bond between two like atoms of a non-metal or metalloid to those atoms.", "The values leave out spin–orbit coupling.", "The remaining notes are on the crystal's structure and ground state.", "Without spin–orbit coupling, the gap in r²SCAN+rVV10 of a halide of Tl or Pb is typically about 10% too narrow.", "With spin–orbit coupling a gap in r²SCAN+rVV10 is usually too narrow, so it needn't be nearer the real one than the gap without."], "structure": {"cell": {"a": 6.57, "b": 6.9, "c": 9.131, "beta": 110.53}, "sites": [["Tl", "2e", 0.1862, 0.25, 0.4103], ["Tl", "2e", 0.3125, 0.25, 0.972], ["Zn", "2e", 0.6948, 0.25, 0.7762], ["Cl", "2e", 0.864, 0.25, 0.0409], ["Cl", "2e", 0.9316, 0.25, 0.6498], ["Cl", "4f", 0.4695, 0.5075, 0.7084]], "relaxed_in": "r²SCAN+rVV10", "starting_structure": "a calculated one from the Open Quantum Materials Database"}, "values": {"mean_charges_e": {"Tl": 0.77, "Zn": 1.14, "Cl": -0.67}, "mean_basin_volumes_Å3": {"Tl": 30.6, "Zn": 11.9, "Cl": 30.2}}, "ground_state": {"method": "r²SCAN+rVV10", "program": "our DFT code", "energy_above_hull_meV_per_atom": 0, "magnetic_order": "none"}, "notes_on_the_results": {"notes": ["The remaining notes are on the crystal's structure and ground state.", "The crystal's relaxation began in space group P2_1 with 14 atoms in the primitive cell, and ended within 0.03 Å of the higher symmetry of space group P2_1/m."]}, "run_times": {"this_property": ["Our DFT code, r²SCAN+rVV10 single point with Bader charges (14 atoms, 96 k-points): 25 s on 16 vCPUs (Intel Xeon)."]}}